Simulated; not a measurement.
{"formula": "LiTlZnS2", "space_group": "I-4m2", "property": "band gap", "method": {"name": "HSE06, without phonons or spin–orbit coupling, but for the values that name the coupling", "program": "dft", "known_error": "In our tests on 56 compounds of Tl, Pb or Bi, HSE06 without spin–orbit coupling missed the measured gap by 0.5 eV on average, and was usually too wide."}, "notes": ["The change that spin–orbit coupling makes to the gap is from HSE06 made self-consistent with it.", "In our tests on 16 gaps under 4 eV, HSE06 with the coupling was 0.2 eV narrower than measured on average, and it can be 1 eV narrower in an ionic crystal.", "Coordinates of k are in the reciprocal axes of the conventional cell."], "values": {"band_gap_eV": 2.57, "gap_type": "direct", "valence_top_at": "zone-boundary point k = (0, 0, 1)", "conduction_bottom_at": "zone-boundary point k = (0, 0, 1)", "least_direct_gap_eV": 2.57, "band_gap_with_spin_orbit_eV": 2.31, "gap_type_with_spin_orbit": "indirect", "least_direct_gap_with_spin_orbit_eV": 2.45}, "structure": {"cell": {"a": 3.95, "c": 13.284}, "sites": [["Li", "2a", 0, 0, 0], ["Tl", "2c", 0, 0.5, 0.25], ["Zn", "2b", 0, 0, 0.5], ["S", "4f", 0, 0.5, 0.6005]], "relaxed_in": "r²SCAN", "starting_structure": "a calculated one, made by putting other elements into a structure from the Materials Project or the Crystallography Open Database and relaxing it with the learned potential PET-OMat"}, "ground_state": {"method": "r²SCAN", "program": "dft", "energy_above_hull_meV_per_atom": 36, "band_gap_eV": 2.19, "band_gap_with_spin_orbit_eV": 1.87, "magnetic_order": "none"}, "run_times": {"this_property": ["HSE06 single point with band energies, 2 runs (5 atoms): 8 s (147 k-points, bands at 5 k-points) and 9 s (75 k-points, bands at 2 k-points) on 16 vCPUs.", "HSE06+SOC single point with band energies (5 atoms, 75 k-points, bands at 2 k-points): 75 s on 16 vCPUs (Intel Xeon).", "Together these used 25 vCPU-minutes."]}}